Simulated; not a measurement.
{"formula": "Ca3MgN2", "space_group": "C2/m", "property": "band gap", "method": {"name": "HSE06, without phonons or spin–orbit coupling", "program": "dft", "known_error": "In our tests HSE06 closed several narrow gaps, of up to 0.3 eV, and an optical one of 0.75 eV. A zero can also be false where the real crystal has a lower symmetry."}, "notes": ["The calculation keeps the crystal's symmetry, so it could miss a gap that needs orbitals or charges to order, or atoms to pair."], "values": {"band_gap_eV": 0.0}, "structure": {"cell": {"a": 15.189, "b": 3.485, "c": 11.941, "beta": 124.16}, "sites": [["Ca", "4i", 0.1426, 0, 0.2167], ["Ca", "4i", 0.3519, 0, 0.5226], ["Ca", "4i", 0.3543, 0, 0.0429], ["Mg", "4i", 0.1839, 0, 0.7449], ["N", "4i", 0.2449, 0, 0.124], ["N", "4i", 0.2528, 0, 0.63]], "relaxed_in": "r²SCAN+rVV10", "starting_structure": "a calculated one from the Alexandria database"}, "ground_state": {"method": "r²SCAN+rVV10", "program": "dft", "energy_above_hull_meV_per_atom": 60, "band_gap_eV": 0.0, "magnetic_order": "none"}, "run_times": {"this_property": ["HSE06 single point with band energies (12 atoms, 81 k-points, bands at 9 k-points): 30 s on 16 vCPUs (AMD EPYC)."]}}